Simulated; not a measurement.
{"formula": "Ag2MgSnS4", "space_group": "P-42m", "property": "point defect", "of": {"defect": "S vacancy"}, "method": {"name": "DD-RSH-CAM supercell at one k-point, with the atoms held where r²SCAN left them after a search in PBEsol, and corrected for its size", "program": "VASP 6.6.1, with our DFT code for the band gap and the permittivities, and pydefect 0.10.1 for the correction", "known_error": "Seven anion vacancies' levels were 0.2 eV from measured ones on average."}, "notes": ["Charges from +2 to 0 were calculated, in a supercell of 48 atoms whose images lie 10.0 Å apart. There, at one mean-value k-point, away from Γ, VASP relaxed seven defect structures with PBEsol, and then, with r²SCAN, the best at each charge that the defect held. A relaxation stops, often at its first step in the second functional, once it is predicted to gain under 4 meV more in the first or 8 meV in the second, and that gain is counted. One that runs out of steps may have up to 50 meV left. The size correction (after Kumagai and Oba) uses a static permittivity of 8.3 to 8.6 by axis.", "VASP then ran DD-RSH-CAM on four of the defect's structures and on the perfect cell, with the atoms held. Those are the states that were stable in r²SCAN or might become so, and the hybrid hasn't tested any other charge. The valence-band top is the perfect cell's highest level, moved by r²SCAN's step from its k-point to the true top, and the gap of 2.2 eV is DD-RSH-CAM's by our DFT code. These values leave out spin–orbit coupling, which narrows the ground state's gap by 0.02 eV. DD-RSH-CAM's share of exact exchange falls from 100% at short range to 17% at long range, which is the inverse of the crystal's electronic permittivity, and is half way between at 0.4 Å.", "Only the nearest neighbours are listed, so longer bonds may be left out.", "The remaining notes are on the crystal's structure and ground state.", "r²SCAN puts Cu's and Ag's filled d levels too high, so such a compound's gap is typically 0.6 to 1.1 eV too narrow, and can close."], "caution": "Some of these results are doubtful; see the notes after them.", "values": {"host_band_gap_eV": 2.15, "stable_charges": null, "transition_levels": [{"charges": "+2/0", "above_valence_band_eV": 0.81, "below_conduction_band_eV": 1.34}]}, "structure": {"cell": {"a": 5.65, "c": 5.98}, "sites": [["Ag", "2e", 0.5, 0, 0], ["Mg", "1b", 0.5, 0.5, 0.5], ["Sn", "1c", 0, 0, 0.5], ["S", "4n", 0.2471, 0.2471, 0.2653]], "relaxed_in": "r²SCAN", "starting_structure": "a calculated one, made by putting other elements into a structure from the Materials Project or the Crystallography Open Database and relaxing it with the learned potential PET-OMat"}, "ground_state": {"method": "r²SCAN", "program": "our DFT code", "energy_above_hull_meV_per_atom": 22, "magnetic_order": "none"}, "notes_on_the_results": {"notes": ["The study in r²SCAN has these doubts. A separate search, for the crystal's doping limits, found this defect lower, with a formation energy at the valence-band top of 4.56 eV at a charge of −2. So which charges are stable isn't settled, nor is any level or energy that this undercuts. The hybrid ran only on its structures, so a level beside a charge of −2 isn't settled here either.", "As the Fermi level rises through the gap, the defect's charge seems to go from +2 to 0. (+2/0) lies 0.81 eV above the valence-band top and 1.34 eV below the conduction-band bottom. It takes more than one electron at once (negative U), and there the charge +1 lies 0.31 eV higher. No negative state was found to be stable in the gap.", "Counting from the valence-band top, the study from r²SCAN's energies, in HSE06's gap of 1.6 eV, has (+2/0) at 0.44 eV. That puts (+2/0) 1.15 eV below HSE06's conduction-band bottom.", "At a charge of +2, one Sn atom nearby moves 1.2 Å away from the site, and then has 3 S at 2.38 Å. At a charge of 0, its nearest Sn (at first 2.42 Å away) moves about 0.5 Å inwards, its nearest Mg (at first 2.46 Å away) moves about 0.5 Å outwards, and its 2 nearest Ag (at first 2.55 Å away) move about 0.7 Å outwards.", "No run was made at a negative charge, since the search stops where PBEsol shows no level of the defect's own for more electrons, so such a state isn't ruled out.", "The remaining notes are on the crystal's structure and ground state.", "Another structure of this formula, one from Alexandria in space group I-4, lies 17 meV per atom below the crystal."]}, "run_times": {"this_property": ["Our DFT code, r²SCAN DFPT permittivity and Born charges with their ground state (8 atoms, 128 k-points, further k-points of its own for the field's response): 18 s on 16 vCPUs (AMD EPYC).", "Our DFT code, RPA@r²SCAN dielectric matrix at one q-point with its ground state (8 atoms, 2 k-points, 796 empty bands, 150 eV screening cutoff): 15 s on 16 vCPUs (Intel Xeon).", "Our DFT code, DD-RSH-CAM single point (8 atoms, 5×5×5 k-mesh): 29 s on 16 vCPUs (AMD EPYC).", "Our DFT code, DD-RSH-CAM's screened stand-in single point with band energies (8 atoms, 5×5×5 k-mesh, bands at 3 k-points): 1.8 min on 16 vCPUs (Intel Xeon).", "Our DFT code, r²SCAN single point (8 atoms, 48 k-points): 9 s on 4 vCPUs (Intel Xeon).", "Our DFT code, HSE06 single point with band energies (8 atoms, 5×5×5 k-mesh, bands at 3 k-points): 49 s on 16 vCPUs (AMD EPYC).", "Our DFT code, r²SCAN single point with band energies (8 atoms, 5×5×5 k-mesh, bands at 4 k-points): 13 s on 4 vCPUs (Intel Xeon).", "Our DFT code, r²SCAN DFPT Γ-point phonons, permittivity and Born charges with their ground state (8 atoms, 128 k-points, further k-points of its own for the field's response): 35 s on 16 vCPUs (AMD EPYC).", "pydefect, finite-size charge corrections, 13 runs: 1 to 5 s each on 4 vCPUs, summing to 32 s.", "Its runs, timed or not, include those on the perfect crystal, and the semilocal search for the defect's structures."]}}